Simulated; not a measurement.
{"formula": "OsBe4Si", "space_group": "F-43m", "property": "relaxed structure and formation energy", "method": {"name": "r²SCAN", "program": "dft", "known_error": "On alloys and other crystals with few anions or none in our tests, it missed measured formation enthalpies by 0.05 eV per atom and volumes by 1.5% on average. Its competing phases and elements may have used any of our builds. Put on one zero, their energies agreed within 0.13 meV per atom in nine of ten, but about one magnetic run in fifty ended in another state."}, "notes": ["A learned potential took the relaxation's first steps, and DFT finished it. No distortion of lower symmetry was looked for, except any that an order of spins or orbitals brings, so the crystal may be unstable against one.", "The values with spin–orbit coupling rest on a further run, with no atom moved. All the others leave it out.", "The hull is built from a list of measured and predicted phases of these elements, in the same method. Most of those were relaxed by a learned potential and then loosely by DFT, which in a few left the potential's cell as it was.", "In our tests the cohesive energies of 22 transition metals missed by 0.4 eV per atom on average, and a compound carries its elements' errors in proportion.", "The formation energy is relative to hcp Os, hcp Be and diamond Si.", "Our list of phases has no other structure of this formula, so none was compared."], "caution": "Some of these results are doubtful; see the notes after them.", "structure": {"cell": {"a": 6}, "sites": [["Os", "4a", 0, 0, 0], ["Be", "16e", 0.6249, 0.6249, 0.6249], ["Si", "4c", 0.25, 0.25, 0.25]], "relaxed_in": "r²SCAN", "before_relaxation": {"source": "a calculated one from the Alexandria database", "space_group": "F-43m", "cell": {"a": 6.029}, "sites": [["Os", "4a", 0, 0, 0], ["Be", "16e", 0.6248, 0.6248, 0.6248], ["Si", "4c", 0.25, 0.25, 0.25]]}}, "values": {"formation_energy_eV_per_atom": -0.353, "energy_above_hull_meV_per_atom": 0, "cohesive_energy_eV_per_atom": 5.02, "band_gap_eV": 0.0, "states_at_fermi_level_per_eV_per_atom": 0.004, "unenhanced_sommerfeld_coefficient_mJ_per_K2_per_mol_of_atoms": 0.01, "density_g_per_cm3": 7.82, "volume_Å3_per_atom": 9.0, "magnetic_order": "none", "formation_energy_with_spin_orbit_eV_per_atom": -0.344, "band_gap_with_spin_orbit_eV": 0.0, "states_at_fermi_level_with_spin_orbit_per_eV_per_atom": 0.005, "dimensions_of_bonding": 3, "is_polar": false, "nearest_neighbours_Å": {"Be–Be": 2.12, "Be–Si": 2.49, "Os–Be": 2.49}, "neighbours": {"Os": "12 Be at 2.49 Å and 4 Si at 2.60 Å", "Be": "6 Be at 2.12 Å, 3 Si at 2.49 Å and 3 Os at 2.49 Å [icosahedron]", "Si": "12 Be at 2.49 Å and 4 Os at 2.60 Å"}, "lowest_mixture_of_other_formulas": [{"formula": "Os3Be17", "space_group": "Im-3", "share_of_atoms": 0.714, "formation_energy_eV_per_atom": -0.287, "structure_is_from": "the Materials Project"}, {"formula": "OsBeSi", "space_group": "Fdd2", "share_of_atoms": 0.179, "formation_energy_eV_per_atom": -0.515, "structure_is_from": "our own calculations"}, {"formula": "Si", "share_of_atoms": 0.107}], "energy_above_that_mixture_meV_per_atom": -56}, "notes_on_the_results": {"notes": ["The states at the Fermi level are averaged over about 0.1 eV. The mesh of k-points doesn't resolve so few, so they and the Sommerfeld coefficient are only rough.", "The relaxed crystal is itself among the listed phases, one from Alexandria.", "No moments survive from a start with parallel spins.", "Any gap is under 0.05 eV, as the valence and conduction bands touch or nearly do.", "With spin–orbit coupling it has no gap, as the valence and conduction bands overlap by at least 0.08 eV. Without it there is none, as they overlap by at least 0.02 eV. The two overlaps come from different k-points, so a change in them needn't all be the coupling's.", "Its bands, in r²SCAN, touch or overlap only slightly, and that functional can close a real gap."]}, "run_times": {"relaxation_and_ground_state": ["The learned potential PET-MAD, first guess at the structure, which DFT may not use (6 atoms): 10 s on 4 vCPUs (AMD EPYC).", "r²SCAN single point, 4 runs (6 atoms): from 2 s (9×9×9 k-mesh, light settings) to 5 s (6×6×6 k-mesh, spin-polarised) on 4 vCPUs, summing to 13 s.", "r²SCAN relaxation (6 atoms, 9×9×9 k-mesh, 5 steps): 7 s on 4 vCPUs (Intel Xeon).", "r²SCAN single point with band energies, 3 runs (6 atoms, 9×9×9 k-mesh): from 3 s (bands at 145 k-points) to 9 s (bands at 413 k-points) on 4 vCPUs, summing to 17 s.", "r²SCAN single point with density of states (6 atoms, 7×7×7 k-mesh, 14×14×14 k-mesh for the density of states): 3 s on 4 vCPUs (AMD EPYC).", "r²SCAN+SOC single point with density of states (6 atoms, 7×7×7 k-mesh, 14×14×14 k-mesh for the density of states): 5 s on 16 vCPUs (Intel Xeon).", "r²SCAN+SOC single point with band energies (6 atoms, 7×7×7 k-mesh, bands at 8 k-points): 3 s on 4 vCPUs (AMD EPYC).", "Together these used 4.9 vCPU-minutes."]}}